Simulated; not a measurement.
{"formula": "SrMoO4", "space_group": "P2_1/c", "property": "point defect", "of": {"defect": "Nb on Mo's site"}, "method": {"name": "r²SCAN supercell at one k-point, searched from several starting structures in PBEsol, corrected for its size, and set against HSE06's band edges", "program": "VASP 6.6.1, with our DFT code for the band edges and the permittivity, and pydefect 0.10.1 for the correction", "known_error": "Twenty-four acceptors' levels were 0.26 eV from measured ones on average, and mostly too deep; formation energies were 0.5 eV off for Schottky and Frenkel pairs, nearly all in halides, and a like calculation of neutral oxygen vacancies was 0.8 eV off."}, "notes": ["Charges from +3 to −1 were calculated, in a supercell of 72 atoms whose images lie 10.3 Å apart. There, at one mean-value k-point, away from Γ, VASP relaxed 19 defect structures with PBEsol, and then, with r²SCAN, the best at each charge that the defect held. A relaxation stops, often at its first step in the second functional, once it is predicted to gain under 4 meV more in the first or 8 meV in the second, and that gain is counted. One that runs out of steps may have up to 50 meV left. The size correction (after Kumagai and Oba) uses a static permittivity of 7.6 to 11.5 by axis.", "This Nb has no valence electron left to give once the defect's charge is −1, so at +1 the further holes are on the host's atoms. Only the nearest neighbours are listed, so longer bonds may be left out.", "The remaining notes are on the crystal's structure and ground state.", "In a wide-gap oxide of Ti, V, Nb, Ta, Mo or W, the gap in r²SCAN is typically 0 to 15% below the measured edge of absorption, by our tests."], "caution": "Some of these results are doubtful; see the notes after them.", "values": {"stable_charges": null, "transition_levels": null}, "structure": {"cell": {"a": 7.088, "b": 7.521, "c": 8.726, "beta": 126.66}, "sites": [["Sr", "4e", 0.1727, 0.1522, 0.2731], ["Mo", "4e", 0.3152, 0.6653, 0.1965], ["O", "4e", 0.1239, 0.6498, 0.6116], ["O", "4e", 0.1845, 0.0025, 0.7486], ["O", "4e", 0.3373, 0.6043, 0.0128], ["O", "4e", 0.392, 0.2188, 0.113]], "relaxed_in": "r²SCAN", "starting_structure": "a guess, made by putting other elements into another crystal's structure, and relaxing or resizing it with learned potentials"}, "ground_state": {"method": "r²SCAN", "program": "our DFT code", "energy_above_hull_meV_per_atom": 53, "magnetic_order": "none"}, "notes_on_the_results": {"notes": ["The band edges are HSE06's, by our DFT code, 5.7 eV apart. Aligned by the mean electrostatic potential, HSE06's valence-band top lies 0.71 eV below r²SCAN's, and its conduction-band bottom 0.40 eV above r²SCAN's, whose gap is 4.64 eV with the supercell's settings. Unless it is said below, a deep level stays put while those edges move, so its depth changes by that edge's shift.", "The defect's levels aren't settled, since at a charge of +3 and +2 the whole cell rearranged. Started from the same rearrangement, the perfect supercell gains nothing that matters in PBEsol, so the rearrangement is the defect's own, and reaches too far for this cell.", "The study goes on without counting those runs of the defect, so none of the numbers below is settled. As the Fermi level rises through the gap, the defect's charge goes from +1 to −1. (+1/−1) lies 1.82 eV above the valence-band top and 3.93 eV below the conduction-band bottom. It takes more than one electron at once (negative U), and there the charge 0 lies 0.30 eV higher. A missing state could only deepen the acceptor level.", "At a charge of −1, it has 4 O at 1.86 Å, where Mo had 4 O at 1.77 Å. At a charge of +1, it has 5 O at 1.81 to 2.07 Å, where Mo had 4 O at 1.77 Å, and lies 0.7 Å off the site, and one O atom has moved 1.1 Å off its site, and two O have formed a bond of 1.52 Å.", "Formation energy, not settled: 2.01 eV with the Fermi level in mid-gap (1.24 eV at the valence-band top and −0.86 eV at the conduction-band bottom), under the conditions of growth that favour the defect most, with chemical potentials, counted from the elements at 0 K, of −7.82 eV for Nb and −5.98 eV for Mo, in equilibrium with O₂ gas at 1000 K and 1 bar and solid Sr₂Nb₂O₇ from the Materials Project. Where the energy is below zero, the defect would form until it had moved the Fermi level.", "At a charge of 0 the defect can capture an electron from the conduction-band bottom, which frees 4.22 eV. Its luminescence isn't settled, since its levels aren't, so these numbers are only for information. The atoms then move, by 3.0 amu^½ Å in mass-weighted distance, and give 0.78 eV to phonons, so the emission peaks at 3.45 eV. Of that relaxation, 0.37 eV is the correction for the cell's size, mostly for the ions' polarisation beyond it. The motion and its forces are only those within the cell. By the forces that set off that motion, the phonons' mean energy is 56 meV, and so the Huang–Rhys factor is 14. That makes the band 0.49 eV wide at half its height in the cold, and 0.55 eV at 300 K. The two states' parabolas cross 3.8 eV up, which is the classical barrier to capture without light. Any error in HSE06's gap passes into these energies. This capture is at the level (0/−1), 1.52 eV above the valence-band top and 4.22 eV below the conduction-band bottom. That isn't among the levels above, since the state at a charge of 0 misses being stable by 0.30 eV where it comes nearest. In that state, with one unpaired electron and 69% of the atoms' spin on two O, it has 4 O at 1.83 to 1.92 Å, where Mo had 4 O at 1.77 Å.", "At a charge of +3 and +2 at least one starting structure didn't settle, or rearranged the whole cell, and is left out. Where Nb has a partly filled d or f shell, its levels are less sure, since r²SCAN misplaces such a shell.", "These further numbers aren't settled. States at a charge of +3 and +2 aren't counted, since the whole cell rearranged. If they are counted, then by r²SCAN's own states, at +3, +2, +1, 0 and −1, (+3/+2) lies 0.68 eV above the valence-band top, and (+2/+1) lies 1.76 eV above the valence-band top.", "The remaining notes are on the crystal's structure and ground state.", "The crystal lies 53 meV per atom above another structure of this formula, one from the Materials Project in space group I4_1/a."]}, "run_times": {"this_property": ["Our DFT code, r²SCAN single point (24 atoms, 30 k-points): 12 s on 4 vCPUs (AMD EPYC).", "Our DFT code, HSE06 single point with band energies (24 atoms, 20 k-points, bands at 5 k-points): 2.6 min on 16 vCPUs (AMD EPYC).", "Our DFT code, r²SCAN single point with band energies (24 atoms, 48 k-points, bands at 4 k-points): 15 s on 4 vCPUs (AMD EPYC).", "Our DFT code, r²SCAN DFPT Γ-point phonons, permittivity and Born charges with their ground state (24 atoms, 30 k-points, further k-points of its own for the field's response): 71 s on 16 vCPUs (AMD EPYC).", "pydefect, finite-size charge corrections, 24 runs: 2 to 3 s each on 4 vCPUs, summing to 52 s.", "Its runs, timed or not, include those on the perfect crystal, and any on an element, but not those behind its hull of competing phases."]}}